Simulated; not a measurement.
{"formula": "SrCu2GeS4", "space_group": "Pmn2_1", "property": "electric field gradients and quadrupole couplings", "method": {"name": "r²SCAN", "program": "dft", "known_error": "In our tests on 74 crystals, 83 quadrupole couplings of various elements lay typically 10% from the measured ones, and within 25% four times in five, though small ones can be far off."}, "notes": ["The gradients are for atoms at rest. Vzz is the tensor's principal value of largest size. A coupling is the size of eQVzz/h, for the isotope's tabulated quadrupole moment Q (Stone, IAEA, INDC(NDS)-0833, 2021). A site's number counts its element's sites in the structure's order.", "The remaining notes are on the crystal's structure and ground state.", "r²SCAN puts Cu's and Ag's filled d levels too high, so such a compound's gap is typically 0.6 to 1.1 eV too narrow, and can close."], "structure": {"cell": {"a": 8.662, "b": 6.229, "c": 6.295}, "sites": [["Sr", "2a", 0, 0.246, 0], ["Cu", "4b", 0.2502, 0.6912, 0.0043], ["Ge", "2a", 0, 0.8006, 0.4914], ["S", "2a", 0, 0.1542, 0.54], ["S", "2a", 0, 0.7625, 0.137], ["S", "4b", 0.1993, 0.6431, 0.6486]], "relaxed_in": "r²SCAN", "starting_structure": "a calculated one from the Alexandria database"}, "values": {"sites": {"Sr": {"Vzz_1e21_V_per_m2": -5.62, "asymmetry": 0.67, "isotope": "87Sr", "quadrupole_coupling_size_MHz": 41.5, "highest_NQR_line_MHz": 6.65}, "Cu": {"Vzz_1e21_V_per_m2": 2.56, "asymmetry": 0.37, "Vzz_axis": "at 51° to its shortest bond (to S)", "isotope": "63Cu", "quadrupole_coupling_size_MHz": 13.6, "highest_NQR_line_MHz": 6.96}, "Ge": {"Vzz_1e21_V_per_m2": -1.3, "asymmetry": 0.37, "isotope": "73Ge", "quadrupole_coupling_size_MHz": 6.14, "highest_NQR_line_MHz": 1.01}, "S1": {"Vzz_1e21_V_per_m2": 11.8, "asymmetry": 0.8, "isotope": "33S", "quadrupole_coupling_size_MHz": 19.9, "highest_NQR_line_MHz": 10.9}, "S2": {"Vzz_1e21_V_per_m2": 12.4, "asymmetry": 0.76, "isotope": "33S", "quadrupole_coupling_size_MHz": 20.8, "highest_NQR_line_MHz": 11.3}, "S3": {"Vzz_1e21_V_per_m2": 13.4, "asymmetry": 0.62, "isotope": "33S", "quadrupole_coupling_size_MHz": 22.5, "highest_NQR_line_MHz": 12.0}}}, "ground_state": {"method": "r²SCAN", "program": "dft", "energy_above_hull_meV_per_atom": 53, "magnetic_order": "none"}, "notes_on_the_results": {"notes": ["By Löwdin's projections, Cu's d orbitals hold 9.81 electrons, and dxy + dx²−y² − (dxz + dyz)/2 − dz² is 0.00, with z along the axis of Vzz. These counts move charge from anions to cations, so they compare only between sites with like neighbours, and to about 0.03 electron. A positive imbalance makes Vzz more positive, but uneven p orbitals, which aren't counted, often outweigh it.", "The remaining notes are on the crystal's structure and ground state.", "The crystal lies 53 meV per atom above another structure of this formula, one from the Materials Project in space group P3_221."]}, "run_times": {"this_property": ["r²SCAN single point with electric field gradients (16 atoms, 120 k-points): 37 s on 4 vCPUs (AMD EPYC).", "r²SCAN single point (16 atoms, 120 k-points): 50 s on 4 vCPUs (AMD EPYC).", "Together these used 5.8 vCPU-minutes."]}}